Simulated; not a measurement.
{"formula": "CrPt5Sb", "space_group": "P4/mmm", "property": "magnetic ground state among collinear orders", "method": {"name": "r²SCAN", "program": "dft", "known_error": "On metals of V to Ni other than oxides and halides in our tests, it told rightly whether a magnet has a net moment or is an antiferromagnet in 82 of 96, made strong magnets' net moments 14% too large on average, and gave moments to 13 of 22 that have no magnetic order. Its competing phases and elements may have used any of our builds. Put on one zero, their energies agreed within 0.13 meV per atom in nine of ten, but about one magnetic run in fifty ended in another state."}, "notes": ["The moments are spins alone, and a site's is that within a sphere whose radius is about 0.4 of its atom's shortest bond.", "A label such as Pt1 counts that element's sites, in the structure's order.", "The values with spin–orbit coupling rest on a further run, with no atom moved and the spins started along c. All the others leave it out.", "The polarisation is averaged over about 0.1 eV.", "Moments that are too large can reverse the polarisation's sign, as they do in iron.", "In our tests r²SCAN made most magnetic metals' net moments too large, a few by over half. A weak moment can be several times too large, and even a large one may not be real."], "caution": "Some of these results are doubtful; see the notes after them.", "structure": {"cell": {"a": 3.921, "c": 7.638}, "sites": [["Cr", "1a", 0, 0, 0], ["Pt", "1c", 0.5, 0.5, 0], ["Pt", "4i", 0, 0.5, 0.2569], ["Sb", "1d", 0.5, 0.5, 0.5]], "relaxed_in": "r²SCAN", "starting_structure": "a calculated one from the Alexandria database"}, "values": {"magnetic_order": "ferromagnetic", "kind_of_order_is_decided_in_this_method": true, "net_moment_μB_per_formula_unit": 3.38, "magnetisation_T": 0.34, "site_moments_μB": {"Cr": 3.25, "Pt1": 0.03}, "spin_polarisation_at_fermi_level_percent": 72, "with_spin_orbit": {"sizes_of_spin_moments_μB": {"Cr": 3.24}, "net_spin_moment_μB_per_formula_unit": 3.33}, "without_it_on_the_same_k_points": {"sizes_of_spin_moments_μB": {"Cr": 3.25}, "net_spin_moment_μB_per_formula_unit": 3.36}, "list_of_orders": [{"order": "parallel spins", "energy_meV_per_magnetic_atom": 0}, {"order": "spins opposed in all of the Cr–Cr pairs at 3.93 Å and none at 7.61 Å", "energy_meV_per_magnetic_atom": 4.0}, {"order": "spins opposed in all of the Cr–Cr pairs at 3.93 Å and half at 7.61 Å", "energy_meV_per_magnetic_atom": 21}, {"order": "spins opposed in all of the Cr–Cr pairs at 3.93 Å and all at 7.61 Å", "energy_meV_per_magnetic_atom": 32}]}, "ground_state": {"method": "r²SCAN", "program": "dft", "energy_above_hull_meV_per_atom": 0}, "notes_on_the_results": {"notes": ["By their coarse meshes of k-points, the list's energies can be several meV off.", "This is the lowest state found from seven collinear starts. The list's distances and energies, per Cr, are from rougher runs with fewer k-points, on the structure relaxed from parallel spins. With the two compared states relaxed and with the full k-points, the best other state lies 9.8 meV per Cr higher. The list leaves out further states, from +85 up."]}}